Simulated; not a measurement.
{"formula": "BaPd3In2", "space_group": "P6/mmm", "property": "orbital make-up of the electronic states", "method": {"name": "r²SCAN, with Löwdin's projections of the states", "program": "our DFT code", "known_error": "In our tests on 61 crystals, our DFT code and VASP agreed within 0.05 eV on a centre and 1 point on a share nine times in ten, but another choice of orbitals often changes a share by 10 to 60% of itself, and typically moves a centre by 0.1 eV, or by 0.3 for an early metal's d and 0.7 for a metal's p."}, "notes": ["Our DFT code projects the states on free atoms' orbitals, made orthogonal by Löwdin's method, and our own script averages over energy, so counts and shares are approximate.", "A shell's centre is the mean energy of the middle 80% of its filled states, over all its element's atoms, and its marks are the means around their 10% and 90% points. Its count includes its share of the bonds, so a formally empty shell has one too.", "Energies are from the Fermi level, and states are counted down to −12 eV, or −17 for Ba 5p, In 5s and In 5p. A shell may have gaps between its marks, so its centre is a mean and needn't be a level. Weight in a distant band can pull a mark far out, and the centre too.", "Densities of states are of both spins, and are converged to about 5%, except beside narrow peaks and in dips. Those at the Fermi level are averaged over about 0.1 eV, so beside a steep edge they take in its tail.", "The rest of the states lies in shells that aren't named, such as most elements' outer s, or in no orbital, as between the atoms. Most metals' empty p shells aren't projected on, so their neighbours' counts and shares take in part of that weight.", "The empty d shell of Ba is projected on for the shares, and not for the counts.", "The d shell of Ba is wide enough to take in part of the neighbours' states, so its weight at the Fermi level can be too high.", "These states are calculated without spin–orbit coupling, which would split Ba 5p and In 5p."], "caution": "The crystal's structure or ground state is in some doubt; see the notes after the results.", "values": {"filled_shells": {"Ba 5p": {"electrons_per_atom": 5.9, "centre_eV": -13.97, "lower_mark_eV": -14.3, "upper_mark_eV": -13.3}, "Pd 4d": {"electrons_per_atom": 9.4, "centre_eV": -2.99, "lower_mark_eV": -4.2, "upper_mark_eV": -1.9}, "In 5s": {"electrons_per_atom": 1.2, "centre_eV": -6.0, "lower_mark_eV": -7.8, "upper_mark_eV": -1.8}, "In 5p": {"electrons_per_atom": 2.2, "centre_eV": -2.88, "lower_mark_eV": -6.6, "upper_mark_eV": -0.5}}, "states_at_the_fermi_level_per_eV_per_atom": 0.26, "mean_states_per_eV_per_atom_in_ranges_from_the_fermi_level": {"−1.5 to 0 eV": 0.38, "−0.3 to 0 eV": 0.28, "0 to 0.3 eV": 0.32, "0 to 1.5 eV": 0.53}, "shares_at_the_fermi_level_percent": {"In 5p": 40, "Pd 4d": 29, "Ba 5d": 13, "In 5s": 7, "the rest": 11}, "states_at_the_fermi_level_per_eV_per_atom_of_its_element": {"Ba 5d": 0.2, "Pd 4d": 0.15, "In 5s": 0.052, "In 5p": 0.31}}, "structure": {"cell": {"a": 5.999, "c": 4.239}, "sites": [["Ba", "1a", 0, 0, 0], ["Pd", "3g", 0.5, 0, 0.5], ["In", "2c", "1/3", "2/3", 0]], "relaxed_in": "r²SCAN", "starting_structure": "a calculated one from the Alexandria database"}, "ground_state": {"method": "r²SCAN", "program": "our DFT code", "energy_above_hull_meV_per_atom": 16, "magnetic_order": "none"}, "notes_on_the_results": {"notes": ["Within 1.5 eV of the Fermi level the density of states, per eV and atom and averaged over about 0.1 eV, is highest (0.73) at +0.80 eV. Within 1.5 eV of the Fermi level it is lowest (0.26) at +0.05 eV.", "The remaining notes are on the crystal's structure and ground state.", "The crystal lies 16 meV per atom above another structure of this formula, one from our own calculations in space group P6mm."]}, "run_times": {"this_property": ["Our DFT code, r²SCAN single point with density of states, 2 runs (6 atoms, 441 k-points, 2,704-point k-mesh for the density of states): 28 s each on 4 vCPUs (AMD EPYC).", "Of these, the runs added for the analysis of the shells (methods run: r²SCAN) used 1.9 vCPU-minutes.", "Of these, the runs added for the analysis of the Fermi level (methods run: r²SCAN) used 1.9 vCPU-minutes.", "A calculation may also rest on runs that weren't added for it."]}}